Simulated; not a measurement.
{"formula": "AgGaSiSe4", "space_group": "I-4", "property": "refractive index and optical absorption", "method": {"name": "r²SCAN+rVV10 by independent particles, moved to HSE06's gap, without excitons, local fields, phonons or spin–orbit coupling", "program": "dft", "known_error": "In our tests on 54 crystals with direct gaps over 1.2 eV, it missed the refractive index measured below the gap by 3% on average, while Abbe numbers were about a quarter too high, and absorption near the edge was often only half the measured."}, "notes": ["The onsets share the error of HSE06's gap. In our tests on 80 compounds of Cu or Ag, HSE06 missed the measured gap by 0.35 eV on average, and was usually too narrow.", "The remaining notes are on the crystal's structure and ground state.", "r²SCAN+rVV10 puts Cu's and Ag's filled d levels too high, so such a compound's gap is typically 0.6 to 1.1 eV too narrow, and can close."], "structure": {"cell": {"a": 5.913, "c": 9.972}, "sites": [["Ag", "2a", 0, 0, 0], ["Ga", "2b", 0, 0, 0.5], ["Si", "2c", 0, 0.5, 0.25], ["Se", "8g", 0.2249, 0.2444, 0.3587]], "relaxed_in": "r²SCAN+rVV10", "starting_structure": "a calculated one from the Alexandria database"}, "values": {"refractive_index_at_long_wavelengths": 2.57, "electronic_permittivity": 6.58, "refractive_index_at_589_nm": 2.76, "refractive_index_at_589_nm_by_polarisation": {"across c": 2.78, "along c": 2.71}, "birefringence_at_long_wavelengths": 0.061, "birefringence_at_589_nm": 0.061, "abbe_number": 10, "onset_of_direct_absorption_at_1_per_μm_eV": 2.95, "onset_above_band_gap_eV": 0.15, "onset_of_direct_absorption_at_10_per_μm_eV": 3.4, "direct_absorption_at_589_nm_per_μm": 0, "efficiency_of_an_ideal_solar_cell_0.5_μm_thick_by_direct_absorption_percent": 4.8}, "ground_state": {"method": "r²SCAN+rVV10", "program": "dft", "energy_above_hull_meV_per_atom": 0, "magnetic_order": "none"}, "notes_on_the_results": {"notes": ["Every transition is moved up by 0.58 eV, which makes the least direct gap 2.92 eV, as in HSE06. The band gap in HSE06 is 2.80 eV, and without phonons nothing is absorbed between the two.", "The transition across r²SCAN+rVV10's least direct gap, at Γ, is allowed: its Kane energy 2|p|²/m is 7.28 eV, as a mean over polarisations (11 across c and 0.00 along c). That is summed over the 2 transitions within about 0.03 eV of the lowest.", "Some polarisation reaches 1 per μm at 2.94 eV, and at 3.13 eV all of them do, a spread of 0.19 eV. By axis, it is first reached at 2.94 eV across c and 3.13 eV along c.", "Up to 10 eV, the mean ε₂, smoothed, has peaks of 7.5 at 3.9 eV and 9.9 at 5.5 eV.", "Sunlight (AM1.5G) offers 3.1 mA/cm² above the band gap of 2.80 eV, of which a film 500 nm thick on a mirror, with no reflection at its front, absorbs 2.1 by direct transitions. With only the radiative loss of a perfect absorber with that gap, a film's efficiency would be 4.8%."]}, "run_times": {"this_property": ["HSE06 single point with band energies (7 atoms, 4×4×4 k-mesh, bands at 3 k-points): 31 s on 16 vCPUs (AMD EPYC).", "r²SCAN+rVV10 single point with independent-particle optics, 2 runs (7 atoms, 5×5×5 k-mesh): 27 s (1 k-point for the optics, 13 empty bands) and 2.1 min (33 empty bands) on 4 vCPUs (AMD EPYC).", "Together these used 19 vCPU-minutes."]}}